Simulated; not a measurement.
{"formula": "Cd4BeSe5", "space_group": "I-4", "property": "point defect", "of": {"defect": "Li on Cd's site"}, "method": {"name": "r²SCAN+rVV10 supercell at one k-point, searched from several starting structures in PBEsol, corrected for its size, and set against HSE06's band edges", "program": "VASP 6.6.1, with our DFT code for the band edges and the permittivity, and pydefect 0.10.1 for the correction", "known_error": "Twenty-four acceptors' levels were 0.26 eV from measured ones on average, and mostly too deep; formation energies were 0.5 eV off for Schottky and Frenkel pairs, nearly all in halides, and a like calculation of neutral oxygen vacancies was 0.8 eV off."}, "notes": ["Charges from +1 to −1 were calculated, in a supercell of 50 atoms whose images lie 11.0 Å apart. There, at one mean-value k-point, away from Γ, VASP relaxed ten defect structures with PBEsol, and then, with r²SCAN+rVV10, the best at each charge that the defect held. A relaxation stops, often at its first step in the second functional, once it is predicted to gain under 4 meV more in the first or 8 meV in the second, and that gain is counted. One that runs out of steps may have up to 50 meV left. The size correction (after Kumagai and Oba) uses a static permittivity of 9.7 to 9.8 by axis.", "Only the nearest neighbours are listed, so longer bonds may be left out.", "The remaining notes are on the crystal's structure and ground state.", "The gap in r²SCAN+rVV10 is typically 20 to 30% too narrow, by our tests."], "values": {"host_band_gap_eV": 1.97, "stable_charges": [0, -1], "transition_levels": [{"charges": "0/-1", "above_valence_band_eV": 0.09, "below_conduction_band_eV": 1.88, "kind": "shallow acceptor"}], "formation_energy_with_fermi_level_at_valence_band_top_eV": {"+1": 1.14, "0": 1.1, "-1": 1.19}, "formation_energy_with_fermi_level_in_mid_gap_eV": 0.2, "growth_for_these_energies": {"favours_the_defect": "most", "chemical_potentials_from_elements_at_0_K_eV": {"Li": -2.13, "Cd": -1.45}, "in_equilibrium_with": ["the phases into which the crystal would decompose, in its place", "elemental Se", "solid CdSe from the Materials Project", "solid Li₂Se from the Materials Project"]}}, "structure": {"cell": {"a": 9.291, "c": 5.929}, "sites": [["Cd", "8g", 0.1036, 0.2903, 0.4995], ["Be", "2a", 0, 0, 0], ["Se", "2c", 0, 0.5, 0.25], ["Se", "8g", 0.085, 0.8198, 0.7844]], "relaxed_in": "r²SCAN+rVV10", "starting_structure": "a calculated one, made by putting other elements into a structure from the Materials Project or the Crystallography Open Database and relaxing it with the learned potential PET-OMat"}, "ground_state": {"method": "r²SCAN+rVV10", "program": "our DFT code", "energy_above_hull_meV_per_atom": 15, "magnetic_order": "none"}, "notes_on_the_results": {"notes": ["Aligned by the mean electrostatic potential, HSE06's valence-band top lies 0.28 eV below r²SCAN+rVV10's, and its conduction-band bottom 0.22 eV above r²SCAN+rVV10's, whose gap is 1.47 eV with the supercell's settings. Unless it is said below, a deep level stays put while those edges move, so its depth changes by that edge's shift.", "The level (0/−1) is shallow: no deeper state of its hole was found by a search that began in PBEsol, and a hydrogen-like model with a calculated band mass of 0.62 free-electron masses binds it by roughly 0.089 eV. No positive state was found to be stable in the gap (though +1 misses by only 0.04 eV).", "At a charge of −1, it has 4 Se at 2.51 to 2.55 Å, where Cd had 4 Se at 2.64 Å.", "At a charge of +1 it or the atoms near it can rearrange, but the best such structure that was found misses being stable by 0.04 eV where it comes nearest: it has 4 Se at 2.41 to 2.56 Å, where Cd had 4 Se at 2.64 Å, and lies 0.6 Å off the site, and one Se atom has moved 1.0 Å towards the defect's site, and two Se have formed a bond of 2.43 Å.", "These energies put the crystal 15 meV per atom above its competing phases of other formulas, which is within the functional's error, so it is taken as level with them, which narrows the chemical potentials' range or fixes them.", "With the Fermi level less than 0.78 eV below the conduction-band bottom its energy is below zero, so it would form until it had pushed the Fermi level back."]}, "run_times": {"this_property": ["Our DFT code, r²SCAN single point, 2 runs (10 atoms): 8 s (32 k-points) and 23 s (160 k-points) on 4 vCPUs (AMD EPYC).", "Our DFT code, r²SCAN single point with band energies, 2 runs (10 atoms, 32 k-points): 9 s (bands at 3 k-points) and 19 s (bands at 42 k-points) on 4 vCPUs (AMD EPYC).", "Our DFT code, HSE06 single point (10 atoms, 45 k-points): 55 s on 16 vCPUs (AMD EPYC).", "Our DFT code, r²SCAN single point with band energies (10 atoms, 5×5×5 k-mesh, bands at 4 k-points): 18 s on 4 vCPUs (AMD EPYC).", "Our DFT code, r²SCAN DFPT Γ-point phonons, permittivity and Born charges with their ground state (10 atoms, 81 k-points, 192-point k-mesh for the density and further k-points of its own for the field's response): 1.8 min on 16 vCPUs (AMD EPYC).", "pydefect, finite-size charge corrections, 12 runs: 2 to 5 s each on 4 vCPUs (AMD EPYC), summing to 37 s.", "Its runs, timed or not, include those on the perfect crystal, and any on an element, but not those behind its hull of competing phases."]}}